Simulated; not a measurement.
{"material": "amorphous Ta₅₀Ti₂₄La₁₅Nb₁₁ oxide", "nominal_atomic_percent": {"La": 4.64, "Nb": 3.41, "O": 69.04, "Ta": 15.48, "Ti": 7.43}, "how_its_cells_were_made": "The learned potential PET-MAD-S 1.6 cooled 6 melts of about 102 atoms (starting temperature 4100 to 4500 K) at 89 to 98 K/ps, with its pressure corrected to DFT's, to 45% of their starting temperature, and then to 300 K in a few ps. VASP, in r²SCAN+rVV10 without spin, then relaxed each glass's atoms and volume at 0 K. Springs kept the hot anions from pairing. So fast a quench leaves more disorder than a real glass has, and the composition may really crystallise or unmix.", "cell": "Number 3 of 6. One cell's values scatter about the glass's.", "atoms_in_the_cell": {"La": 4, "Nb": 4, "O": 70, "Ta": 16, "Ti": 7}, "structure": {"method": "A learned potential's quench, last relaxed in r²SCAN+rVV10 by our DFT code.", "cubic_cell_side_angstrom": 11.102, "positions_angstrom": {"La": [[6.99, 10.26, 2.56], [3.07, 0.11, 1.52], [10.82, 9.22, 2.59], [7.89, 0.76, 6.51]], "Nb": [[8.48, 8.4, 8.01], [9.73, 1.23, 1.64], [9.73, 4.66, 2.97], [5.29, 8.41, 7.58]], "O": [[8.1, 6.95, 6.17], [0.6, 1.37, 2.34], [11.1, 5.09, 1.71], [10.18, 7.14, 0.17], [4.63, 7.13, 0.05], [5.6, 10.86, 0.41], [8.69, 8.14, 2.48], [0.99, 10.0, 4.5], [1.32, 10.8, 6.95], [4.47, 6.65, 8.35], [10.46, 2.69, 8.11], [4.97, 8.46, 2.26], [9.94, 1.88, 10.54], [1.4, 2.29, 5.62], [3.52, 8.49, 4.66], [0.84, 6.13, 9.06], [11.04, 4.95, 6.5], [10.16, 10.58, 0.59], [4.89, 2.13, 0.96], [5.23, 1.86, 9.37], [11.04, 0.15, 9.14], [3.57, 6.54, 2.7], [7.96, 3.99, 3.72], [11.03, 3.59, 4.12], [3.5, 9.31, 0.22], [5.28, 7.18, 6.07], [2.38, 6.21, 6.58], [7.79, 1.02, 1.15], [8.91, 2.92, 5.8], [5.4, 1.59, 6.53], [9.55, 9.0, 4.84], [9.37, 10.01, 7.3], [7.78, 0.44, 9.62], [10.32, 0.82, 5.78], [9.47, 2.98, 1.95], [6.87, 9.4, 7.13], [5.52, 8.98, 9.39], [8.85, 9.03, 9.7], [8.77, 4.78, 8.04], [2.52, 3.58, 2.12], [6.68, 6.34, 3.8], [7.09, 8.61, 0.63], [2.96, 1.53, 3.66], [10.0, 7.4, 7.75], [5.24, 2.77, 4.06], [3.64, 9.16, 7.26], [1.83, 1.13, 10.95], [9.36, 0.09, 3.04], [4.81, 11.0, 3.06], [7.44, 3.04, 10.58], [6.63, 8.67, 4.31], [3.5, 0.08, 5.7], [4.37, 4.58, 10.66], [0.92, 8.38, 6.48], [1.9, 8.92, 2.09], [2.15, 1.94, 8.32], [7.0, 7.1, 8.39], [7.5, 2.53, 8.0], [1.0, 3.73, 10.43], [6.2, 4.66, 8.61], [4.44, 5.45, 4.69], [6.46, 4.44, 6.08], [7.13, 6.15, 10.72], [1.88, 6.51, 0.39], [4.05, 3.94, 7.24], [9.7, 4.68, 10.36], [6.68, 0.44, 4.61], [9.62, 6.21, 4.07], [8.49, 5.61, 1.76], [5.52, 4.6, 2.24]], "Ta": [[5.58, 2.9, 7.86], [10.81, 10.15, 5.96], [10.63, 3.07, 6.13], [8.9, 3.31, 9.4], [8.39, 7.11, 0.72], [6.54, 1.31, 10.78], [4.2, 3.79, 1.28], [4.85, 1.0, 4.56], [8.24, 7.6, 4.4], [0.81, 1.91, 9.7], [6.23, 4.41, 4.11], [3.06, 7.67, 1.27], [5.46, 5.96, 9.88], [4.92, 7.39, 3.88], [0.61, 6.51, 7.29], [0.32, 5.45, 10.93]], "Ti": [[4.07, 5.64, 6.52], [5.37, 9.02, 0.04], [2.3, 1.17, 6.7], [1.52, 2.54, 3.37], [7.42, 5.53, 7.27], [2.48, 9.38, 5.79], [9.56, 10.82, 9.99]]}}, "density": {"method": "The volume that VASP's r²SCAN+rVV10 gave after the learned potential's quench.", "known_error": "It was 4% from the measured density (root mean square) in 45 oxide glasses and dense films.", "g_per_cm3": 6.4}, "thermal_conductivity": {"method": "Calculated by the harmonic theory of Allen and Feldman, in r²SCAN+rVV10 without spin, by our plane-wave PAW DFT code. That relaxed the cell's atoms again at its volume, to 0.003 eV/Å, and found its force constants by perturbation theory, at 500 eV and Γ. They were interpolated to 4×4×4 wavevectors, with the long-ranged forces of the Born charges. A mode's diffusivity sums its couplings to the others by the heat flux, and we gave that sum's delta function a Gaussian's standard deviation of 1.1 meV, which is four spacings of the lower half of the modes. The modes have Bose–Einstein statistics, and the structure is frozen at every temperature. Anharmonicity, the long free paths of sound waves, any electrons' heat and a film's interfaces are left out.", "known_error": "It usually reads low, and it failed its check on films. For about 55 bulk oxide glasses at room temperature, it gave a median 0.8 of the measured value, and 0.65 to 1.1 for eight in ten. About a quarter of those were measured as diffusivities, which we multiplied by our own heat capacities. For 19 oxide and nitride films the median was 0.8 too, but that range was 0.5 to 1.6, and it predicted the changes between one laboratory's films no better than assuming none. In–Zn and In–Ga–Zn oxides read 0.45 to 0.75, and no oxide of Hf or Zr could be checked. Other temperatures are nearly unchecked, and the cold values can be much lower still, as Si₃N₄'s was at 100 K.", "at_300_k_w_per_m_k": 0.791, "along_x_y_and_z_at_300_k_w_per_m_k": [0.802, 0.774, 0.799], "by_temperature_w_per_m_k": {"100 K": 0.4, "150 K": 0.549, "200 K": 0.656, "250 K": 0.734, "300 K": 0.791, "400 K": 0.865, "500 K": 0.908, "600 K": 0.935}}, "dielectric_response": {"method": "Perturbation theory in r²SCAN+rVV10 by our DFT code, on a shifted 2×2×2 mesh, with the ions' part from the harmonic modes at Γ. One soft mode can dominate that part in a cell.", "known_error": "These weren't themselves checked against measurements. In 356 oxide cells both constants were a median 2% above those of a method in VASP, whose static constant erred by about 25% against measured oxides. That one was 1.6 to 1.8 times too high for five of nine films with much La or Zr, and only 0.4 to 0.6 of the four highest measured constants, those of Nb₂O₅, SrTa₂O₆, LaLuO₃ and a bismuth borate.", "electronic_dielectric_constant": 4.63, "static_dielectric_constant": 29.5, "mean_born_charges_e": {"La": 4.49, "Nb": 6.6, "O": -2.6, "Ta": 6.46, "Ti": 4.93}}, "run_times": ["r²SCAN+rVV10 relaxation, perturbation theory with a field and Allen–Feldman sums in our DFT code (101 atoms): 652 s on 16 vCPUs (AMD EPYC)."]}